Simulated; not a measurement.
{"formula": "SnVO4", "space_group": "Cmmm", "property": "lattice thermal conductivity", "of": {"temperature_K": 300}, "method": {"name": "the phonons' Boltzmann equation with three-phonon, four-phonon and isotope scattering but none by spins, and wave-like tunnelling between branches, on forces from r²SCAN+U", "program": "The DFT code, phono3py 4.13 and FourPhonon 1.3, with our own scripts for the force constants", "known_error": "In our test of r²SCAN near 300 K on 44 crystals that are bonded in three dimensions, it lay typically 13% above single crystals' measured values and 50% above polycrystals', and one in ten was off by a factor of 2. None of those was a metal or a magnet, or held hydrogen."}, "notes": ["The crystal is taken as perfectly ordered, and any mixing of its elements on one kind of site, as in a solid solution, would usually lower the conductivity, and greatly if their masses differ widely.", "The conductivity is a mean over directions, for the perfect lattice as it is at 0 K, whether or not that survives to this temperature.", "The force constants were fitted to the forces in 156 randomly displaced supercells, with Born charges found by perturbation theory with PBEsol+U, on the crystal as relaxed in that, with a U of 2.4 eV on V.", "The forces are those of the ferromagnetic state that was calculated, at 0 K. Heat that the spins carry is left out, and so is their scattering of phonons. That scattering would lower the lattice's part, above all where the spins are disordered. In our test at 300 K, MnF₂, MnO and MnTe, and NiO and Fe₂O₃ with a U, came out at 0.7 to 1.4 times their measured conductivities, but Cr₂O₃ at 3.4 times.", "The strongest bonds set the cubic forces' share, which says little of a loosely held atom.", "The carriers' medians are weighted by the heat that each mode carries, and that of the free path needn't be the product of the other two. These medians follow whichever modes still carry the heat, so more scattering can raise them.", "Branches are counted from the lowest at each wavevector.", "The phonons' mesh has 2,142 wavevectors, and a listed mode's share of the heat is that of all its equivalent wavevectors together. The modes nearest Γ also stand for the longer waves that the mesh misses, so their shares, and those of the lowest frequencies, depend on the mesh.", "Tunnelling between branches is in the conductivity, and is left out of the shares of the heat and of the medians.", "The grains' walls are taken to scatter every phonon. The values by axis within one grain have the bulk crystal's tunnelling.", "The heat capacity and the diffusivity too are the vibrations' alone.", "Wavevectors q are in the reciprocal axes of the conventional cell.", "The values leave out spin–orbit coupling.", "The remaining notes are on the crystal's structure and ground state.", "r²SCAN+U can choose the wrong magnetic order, or give one to a crystal that really has none.", "A U can give moments to a compound with one d electron that really has none, as it does the metal SrVO₃, and VO₂, whose ions really pair."], "structure": {"cell": {"a": 6.476, "b": 6.521, "c": 3.107}, "sites": [["Sn", "2a", 0, 0, 0], ["V", "2c", 0.5, 0, 0.5], ["O", "4h", 0.208, 0, 0.5], ["O", "4i", 0, 0.3138, 0]], "relaxed_in": "r²SCAN+U (U = 1 eV on V)", "starting_structure": "a calculated one from the Materials Project"}, "values": {"conductivity_W_per_m_K": 22, "conductivity_by_axis_W_per_m_K": {"a": 22, "b": 16, "c": 28}, "isotopically_pure_conductivity_W_per_m_K": 23, "conductivity_in_100_nm_grains_W_per_m_K": 14, "conductivity_by_axis_within_one_100_nm_grain_W_per_m_K": {"a": 14, "b": 9.6, "c": 19}, "frequency_below_which_heat_is_carried_in_100_nm_grains_cm-1": {"50%": 151, "90%": 325}, "percent_of_heat_by_the_lowest_three_branches_in_100_nm_grains": 59, "lattice_thermal_diffusivity_mm2_per_s": 8.0, "isochoric_heat_capacity_MJ_per_m3_K": 2.79, "heat_carriers": {"median_free_path_nm": 34, "median_speed_km_per_s": 4.1, "median_lifetime_ps": 7.7, "percent_of_heat_capacity_that_carries_half_the_heat": 2.1}, "frequency_below_which_heat_is_carried_cm-1": {"50%": 114, "90%": 276}, "percent_of_heat_by_frequency_cm-1": {"0 to 50": 16, "50 to 100": 28, "100 to 150": 21, "150 to 200": 12, "200 to 250": 9, "250 to 300": 6, "300 to 350": 3, "350 to 400": 2, "over 400": 3}, "percent_of_heat_by_branch": {"1": 26, "2": 23, "3": 23, "4": 10, "5": 6, "6": 3, "7 to 18": 10}, "modes_that_carry_the_most_heat": [{"branch": 1, "at": "q = (1/9, 0, 0)", "equivalent_wavevectors": 2, "frequency_cm-1": 17, "speed_km_per_s": 2.9, "lifetime_ps": 540, "percent_of_heat": 1.9}, {"branch": 3, "at": "q = (1/9, 0, 1/17)", "equivalent_wavevectors": 4, "frequency_cm-1": 76, "speed_km_per_s": 8.7, "lifetime_ps": 30, "percent_of_heat": 1.8}, {"branch": 3, "at": "q = (1/9, 1/7, 1/17)", "equivalent_wavevectors": 8, "frequency_cm-1": 87, "speed_km_per_s": 7.6, "lifetime_ps": 19, "percent_of_heat": 1.7}, {"branch": 3, "at": "q = (1/9, 1/7, 0)", "equivalent_wavevectors": 4, "frequency_cm-1": 68, "speed_km_per_s": 7.8, "lifetime_ps": 29, "percent_of_heat": 1.6}, {"branch": 2, "at": "q = (0, 0, 1/17)", "equivalent_wavevectors": 2, "frequency_cm-1": 31, "speed_km_per_s": 4.8, "lifetime_ps": 140, "percent_of_heat": 1.5}, {"branch": 1, "at": "q = (1/9, 0, 1/17)", "equivalent_wavevectors": 4, "frequency_cm-1": 31, "speed_km_per_s": 3.8, "lifetime_ps": 130, "percent_of_heat": 1.5}, {"branch": 1, "at": "q = (0, 1/7, 0)", "equivalent_wavevectors": 2, "frequency_cm-1": 21, "speed_km_per_s": 2.8, "lifetime_ps": 300, "percent_of_heat": 1.4}, {"branch": 1, "at": "q = (0, 0, 1/17)", "equivalent_wavevectors": 2, "frequency_cm-1": 26, "speed_km_per_s": 4.1, "lifetime_ps": 170, "percent_of_heat": 1.4}], "heat_capacity_weighted_anharmonic_linewidth_percent_of_frequency": 1.7, "cubic_forces_at_classical_thermal_displacements_percent_of_harmonic": 13, "four_phonon_percent_of_heat_carrying_phonons_scattering": 6, "tunnelling_percent_of_conductivity": 2}, "ground_state": {"method": "r²SCAN+U", "program": "dft", "energy_above_hull_meV_per_atom": 27, "magnetic_order": "ferromagnetic"}, "notes_on_the_results": {"notes": ["The conductivity would be 6% higher without four-phonon scattering, and unchanged in the relaxation-time approximation.", "Our own correction for the longest sound waves, which phono3py's mesh samples poorly, gives 9% of the conductivity.", "Tunnelling isn't calculated again for the mean values without four-phonon scattering, with one isotope of each element and in grains, but is held at 0.43 W/(m K).", "By the fitted force constants, the lowest optical mode at Γ is 119 cm⁻¹, moving the atoms mostly along c, with 71% of its kinetic energy on V and 24% on Sn; and the lowest mode of the waves that double the cell, at the zone-boundary point q = (1, 0, 0), is 81 cm⁻¹, moving the atoms mostly along a, with 62% of its kinetic energy on Sn and 29% on V.", "A separate calculation of its harmonic spectrum, by frozen waves, found no imaginary mode at its own wavevectors."]}, "run_times": {"this_property": ["Drawing of randomly displaced supercells: 2 s on 4 vCPUs (AMD EPYC).", "r²SCAN+U single point, 108 runs (spin-polarised): from 7 s (24 atoms, 24 k-points) to 27 s (30 atoms, 3×3×3 k-mesh) on 16 vCPUs, summing to 26 min.", "r²SCAN+U single point, 52 runs (spin-polarised): from 13 s (18 atoms, 3×3×3 k-mesh) to 93 s (30 atoms, 48 k-points) on 4 vCPUs, summing to 26 min.", "PBEsol+U single point, 5 runs (6 atoms, spin-polarised): from 4 s (128 k-points) to 8 s (72 k-points, light settings) on 4 vCPUs, summing to 30 s.", "PBEsol+U search for the lowest filling of the orbitals, 2 runs (6 atoms, 54 k-points, spin-polarised, light settings): 4 to 5 s each on 4 vCPUs (Intel Xeon).", "PBEsol+U relaxation (6 atoms, 128 k-points, spin-polarised, 6 steps): 6 s on 4 vCPUs (AMD EPYC 9R45).", "PBEsol+U single point with band energies, 3 runs (6 atoms, 576 k-points, spin-polarised): from 6 s (bands at 10 k-points) to 15 s (bands at 157 k-points) on 4 vCPUs, summing to 34 s.", "PBEsol+U DFPT permittivity and Born charges with their ground state (6 atoms, 320 k-points, 640-point k-mesh for the field's response in a reduced basis, 1,400-point k-mesh for the sum of the electric susceptibility, spin-polarised): 5.3 min on 4 vCPUs (Intel Xeon Platinum 8259CL).", "phono3py and FourPhonon, phonon Boltzmann transport with three-phonon scattering and randomly sampled four-phonon processes, after a fit of force constants to given forces (6 atoms, 2,142 three-phonon q-points): 4.4 min on 16 vCPUs (AMD EPYC).", "Together these used 10 vCPU-hours."]}}